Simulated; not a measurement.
{"formula": "TaTe2", "space_group": "C2/m", "property": "plasma frequency and Fermi velocity", "method": {"name": "r²SCAN+rVV10", "program": "The DFT code and BoltzTraP2 26.3.1", "known_error": "In our tests on 28 metals, its plasma frequencies missed the measured ones by 13% in the median and were mostly too high, most of all in the magnets Fe and FeSn, at 1.7 and 2.6 times the measured."}, "notes": ["BoltzTraP2 interpolated the bands from 1812 irreducible k-points. The sums over the Fermi surface are at 300 K, without spin–orbit coupling. The plasma frequency is Drude's, unscreened. All electrons are taken to have one mean free path λ, which isn't calculated. Correlations that make electrons heavier are left out."], "structure": {"cell": {"a": 14.864, "b": 3.664, "c": 9.485, "beta": 111.48}, "sites": [["Ta", "2a", 0, 0, 0], ["Ta", "4i", 0.3612, 0, 0.71], ["Te", "4i", 0.0056, 0, 0.3061], ["Te", "4i", 0.2951, 0, 0.3807], ["Te", "4i", 0.3523, 0, 0.9854]], "relaxed_in": "r²SCAN+rVV10", "starting_structure": "a measured one from the Crystallography Open Database"}, "values": {"plasma_frequency_eV": 2.29, "rms_fermi_velocity_1e5_m_per_s": 3.97, "resistivity_times_mean_free_path_1e-16_ohm_m2": 39.8, "lowest_plasma_frequency_eV": 1.39, "highest_plasma_frequency_eV": 3.41, "resistivity_times_mean_free_path_along_best_axis_1e-16_ohm_m2": 19.3, "resistivity_times_mean_free_path_along_worst_axis_1e-16_ohm_m2": 89.1}, "measured": ["Measured: plasma energy 2.83 eV (in the basal plane, 300 K, ab-plane reflectance)."], "ground_state": {"method": "r²SCAN+rVV10", "program": "dft", "energy_above_hull_meV_per_atom": 0, "magnetic_order": "none"}, "notes_on_the_results": {"notes": ["The plasma frequency is 3.41 eV along b, 1.46 at 26° from c and 1.39 at 26° from the normal to the bc plane, with a root mean square of 2.29.", "The resistivity times λ is 19.3 × 10⁻¹⁶ Ω m² along b, 81.4 at 14° from c and 89.1 at 14° from the normal to the bc plane, with a harmonic mean of 39.8."]}, "run_times": {"this_property": ["r²SCAN+rVV10 single point with band energies, 8 runs (9 atoms, 225 k-points): from 22 s (bands at 88 k-points) to 78 s (bands at 906 k-points) on 16 vCPUs, summing to 6.3 min.", "BoltzTraP2, band interpolation and Boltzmann transport, 4 runs (9 atoms, 6 bands): from 3 s (88 irreducible k-points) to 17 s (1,812 irreducible k-points) on 4 vCPUs (AMD EPYC), summing to 26 s.", "Together these used 1.7 vCPU-hours."]}}